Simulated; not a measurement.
{"series": "CH3C(CH)CH2* + O* → CH3C(CH)CH* + OH*, on the clean faces of conductors", "what_changes": "the face", "about": "These values are gathered from the members' own records, and the series may have further members that aren't given here. A pair of members is compared in the methods that have both. The methods disagree on it if two put it in opposite orders, each by more than any stated margin, and it's otherwise too close to tell if one is within that margin. Signs are counted likewise. A percentage is null where the mean size is within the margin. Agreement between methods doesn't show that they're right.", "quantities": [{"quantity": "the reaction's energy, in eV", "methods_and_checks": ["Plane-wave PAW DFT. rev-vdW-DF2 made the structures and vibrations, from starts that learned potentials proposed, and r²SCAN+rVV10, optB88-vdW and RPBE are single points on those structures. optB88-vdW is close kin to rev-vdW-DF2, so their agreement shows little, and RPBE has no dispersion, so it binds large fragments too weakly. A star marks what is adsorbed. Each fragment is alone in its cell on a clean face, where a film that grows is crowded and rough. Energies are electronic, with no zero-point energy unless they say so. Against 9 binding energies of H, O and small molecules on Ru, Rh and Ir, derived from measurements, the mean absolute error was 0.33 eV (29% of the mean size) in rev-vdW-DF2, 0.49 (43%) in r²SCAN+rVV10, 0.33 (29%) in optB88-vdW and 0.29 (25%) in RPBE. In rev-vdW-DF2, all of them were too strong. RPBE's error is mostly that of NH₃ and two alkanes, which it binds too weakly or not at all. In rev-vdW-DF2, 7 differences between them of over 0.2 eV (0.61 on average) were 25% off, and 100% had the right sign. So rev-vdW-DF2 missed our pass mark (0.2 eV and 25%, with differences under 50% off and 85% right in sign). Trends between faces are barely tested. No measured case had a halogen, a precursor or a large ligand, or was on Mo or a compound."], "members": [{"member": "Mo(110)", "rev-vdW-DF2": 0.67, "r²SCAN+rVV10": 0.66, "optB88-vdW": 0.69, "RPBE": 0.7}, {"member": "Mo(321)", "rev-vdW-DF2": 0.07, "r²SCAN+rVV10": 0.06, "optB88-vdW": 0.13, "RPBE": 0.08}, {"member": "W(110)", "rev-vdW-DF2": 0.75, "r²SCAN+rVV10": 0.77, "optB88-vdW": 0.75, "RPBE": 0.76}], "agreement": {"margin": 0.05, "all methods but RPBE": {"on_each_member's_sign": {"agree": 3, "disagree": 0}, "on_each_pair's_order": {"agree": 3, "disagree": 0}}, "all methods": {"on_each_member's_sign": {"agree": 3, "disagree": 0}, "on_each_pair's_order": {"agree": 3, "disagree": 0}}, "r²SCAN+rVV10 against rev-vdW-DF2": {"on_each_member's_sign": {"agree": 3, "disagree": 0}, "on_each_pair's_order": {"agree": 3, "disagree": 0}, "mean_difference": 0.0, "mean_absolute_difference_as_percent_of_the_mean_size": 2.7, "mean_absolute_difference_in_changes_between_members_as_percent_of_their_mean_size": 4.4}, "optB88-vdW against rev-vdW-DF2": {"on_each_member's_sign": {"agree": 3, "disagree": 0}, "on_each_pair's_order": {"agree": 3, "disagree": 0}, "mean_difference": 0.0267, "mean_absolute_difference_as_percent_of_the_mean_size": 5.4, "mean_absolute_difference_in_changes_between_members_as_percent_of_their_mean_size": 8.8}, "RPBE against rev-vdW-DF2": {"on_each_member's_sign": {"agree": 3, "disagree": 0}, "on_each_pair's_order": {"agree": 3, "disagree": 0}, "mean_difference": 0.0167, "mean_absolute_difference_as_percent_of_the_mean_size": 3.4, "mean_absolute_difference_in_changes_between_members_as_percent_of_their_mean_size": 2.9}}}, {"quantity": "the barrier, as the rise from the reactants to the highest of them, the top and the products, in eV", "methods_and_checks": ["Plane-wave PAW DFT. rev-vdW-DF2 made the structures and vibrations, from starts that learned potentials proposed, and r²SCAN+rVV10, optB88-vdW and RPBE are single points on those structures. optB88-vdW is close kin to rev-vdW-DF2, so their agreement shows little, and RPBE has no dispersion, so it binds large fragments too weakly. A star marks what is adsorbed. Each fragment is alone in its cell on a clean face, where a film that grows is crowded and rough. Energies are electronic, with no zero-point energy unless they say so. Against 15 barriers of small molecules on Ru, Rh, Ir and NiAl, derived from measurements (three are those of functionals that match molecular beams, one of them RPBE), the mean absolute error was 0.41 eV (46% of the mean size) in rev-vdW-DF2, 0.50 (55%) in r²SCAN+rVV10, 0.35 (39%) in optB88-vdW and 0.16 (18%) in RPBE. On average rev-vdW-DF2 put the 7 from the gas 0.56 eV (77%) too low, the 5 splittings on the surface 0.29 eV (31%) too low and the 3 recombinations 0.28 eV (22%) too high. In rev-vdW-DF2, 29 differences between them of over 0.2 eV (0.87 on average) were 58% off, and 86% had the right sign. So rev-vdW-DF2 missed our pass mark (0.2 eV and 25%, with differences under 50% off and 85% right in sign). RPBE met it. Trends between faces are barely tested. No measured case had a halogen, a precursor or a large ligand, or was on Mo or a silicide."], "members": [{"member": "Mo(110)", "rev-vdW-DF2": 1.28, "r²SCAN+rVV10": 1.34, "optB88-vdW": 1.33, "RPBE": 1.33}, {"member": "Mo(321)", "rev-vdW-DF2": 0.98, "r²SCAN+rVV10": 1.09, "optB88-vdW": 1.09, "RPBE": 1.31}, {"member": "W(110)", "rev-vdW-DF2": 1.28, "r²SCAN+rVV10": 1.38, "optB88-vdW": 1.31, "RPBE": 1.34}], "agreement": {"margin": 0.05, "all methods but RPBE": {"on_each_member's_sign": {"agree": 3, "disagree": 0}, "on_each_pair's_order": {"agree": 2, "disagree": 0, "too_close_to_tell": 1}}, "all methods": {"on_each_member's_sign": {"agree": 3, "disagree": 0}, "on_each_pair's_order": {"agree": 0, "disagree": 0, "too_close_to_tell": 3}}, "r²SCAN+rVV10 against rev-vdW-DF2": {"on_each_member's_sign": {"agree": 3, "disagree": 0}, "on_each_pair's_order": {"agree": 2, "disagree": 0, "too_close_to_tell": 1}, "mean_difference": 0.09, "mean_absolute_difference_as_percent_of_the_mean_size": 7.6, "mean_absolute_difference_in_changes_between_members_as_percent_of_their_mean_size": 16.7}, "optB88-vdW against rev-vdW-DF2": {"on_each_member's_sign": {"agree": 3, "disagree": 0}, "on_each_pair's_order": {"agree": 2, "disagree": 0, "too_close_to_tell": 1}, "mean_difference": 0.0633, "mean_absolute_difference_as_percent_of_the_mean_size": 5.4, "mean_absolute_difference_in_changes_between_members_as_percent_of_their_mean_size": 26.7}, "RPBE against rev-vdW-DF2": {"on_each_member's_sign": {"agree": 3, "disagree": 0}, "on_each_pair's_order": {"agree": 0, "disagree": 0, "too_close_to_tell": 3}, "mean_difference": 0.147, "mean_absolute_difference_as_percent_of_the_mean_size": 12.4, "mean_absolute_difference_in_changes_between_members_as_percent_of_their_mean_size": 93.3}}}]}